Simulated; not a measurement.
{"formula": "C10H14ClMnN5O5", "space_group": "P-1", "property": "magnetic ground state among collinear orders", "method": {"name": "r²SCAN+rVV10", "program": "dft", "known_error": "On insulators without a U in our tests, it told rightly whether a magnet has a net moment or is an antiferromagnet in 124 of 135, missed measured ordered moments by 0.4 μB on average, and gave an order to 9 of 22 that really have none. Its competing phases and elements may have used one too. Put on one zero, their energies agreed within 0.13 meV per atom in nine of ten, but about one magnetic run in fifty ended in another state."}, "notes": ["The moments are spins alone, and a site's is that within a sphere whose radius is about 0.4 of its atom's shortest bond.", "r²SCAN makes azides too stable beside N₂. So an azide can seem stable though the real one would release energy by giving off N₂.", "Without a U, the gap in r²SCAN+rVV10 of a compound with moments on an open d shell can be several times too narrow."], "caution": "Some of these results are doubtful; see the notes after them.", "structure": {"cell": {"a": 6.757, "b": 10.376, "c": 10.858, "alpha": 67.37, "beta": 76.31, "gamma": 83.92}, "sites": [["Mn", "2i", 0.1996, 0.2726, 0.9079], ["C", "2i", 0.2301, 0.7974, 0.3093], ["C", "2i", 0.2348, 0.9027, 0.356], ["C", "2i", 0.2413, 0.1237, 0.4656], ["C", "2i", 0.2461, 0.8718, 0.4918], ["C", "2i", 0.2499, 0.2239, 0.5181], ["C", "2i", 0.2477, 0.6272, 0.5252], ["C", "2i", 0.2522, 0.981, 0.5453], ["C", "2i", 0.2527, 0.7299, 0.5751], ["C", "2i", 0.2744, 0.9471, 0.6792], ["C", "2i", 0.2866, 0.0498, 0.7273], ["O", "2i", 0.0635, 0.587, 0.1411], ["O", "2i", 0.2351, 0.5619, 0.3473], ["O", "2i", 0.2854, 0.284, 0.6949], ["O", "2i", 0.3887, 0.6557, 0.9041], ["O", "2i", 0.3996, 0.4452, 0.8207], ["N", "1a", 0, 0, 0], ["N", "1d", 0.5, 0, 0], ["N", "2i", 0.0286, 0.8789, 0.0456], ["N", "2i", 0.2359, 0.6618, 0.3936], ["N", "2i", 0.2724, 0.1867, 0.6484], ["N", "2i", 0.4255, 0.1115, 0.9805], ["H", "2i", 0.0663, 0.4905, 0.1451], ["H", "2i", 0.1153, 0.5832, 0.2204], ["H", "2i", 0.2194, 0.8147, 0.2063], ["H", "2i", 0.2281, 1.0091, 0.2837], ["H", "2i", 0.2237, 0.161, 0.3608], ["H", "2i", 0.241, 0.3355, 0.4621], ["H", "2i", 0.2537, 0.5163, 0.5845], ["H", "2i", 0.2608, 0.6959, 0.6812], ["H", "2i", 0.2876, 0.8407, 0.7495], ["H", "2i", 0.2853, 0.6467, 0.9867], ["H", "2i", 0.3114, 0.0286, 0.8276], ["H", "2i", 0.401, 0.5185, 0.8581], ["H", "2i", 0.4681, 0.5555, 0.241], ["H", "2i", 0.5174, 0.6741, 0.9191], ["Cl", "2i", 0.1281, 0.2937, 0.1357]], "relaxed_in": "r²SCAN+rVV10", "starting_structure": "a measured one from the Crystallography Open Database"}, "values": {"magnetic_order": "antiferromagnetic", "kind_of_order_is_decided_in_this_method": true, "net_moment_μB_per_formula_unit": 0.0, "site_moments_μB": {"Mn": [4.14, -4.14]}, "list_of_orders": [{"order": "the ground state's order (spins opposed in all of the Mn–Mn pairs at 5.95 Å, all at 6.58 Å and all at 8.47 Å)", "energy_meV_per_magnetic_atom": -18.3}, {"order": "spins opposed in all of the Mn–Mn pairs at 5.95 Å, all at 6.58 Å and none at 8.47 Å", "energy_meV_per_magnetic_atom": -18.2}, {"order": "spins opposed in half of the Mn–Mn pairs at 5.95 Å, all at 6.58 Å and none at 8.47 Å", "energy_meV_per_magnetic_atom": -18.0}, {"order": "spins opposed in half of the Mn–Mn pairs at 5.95 Å, all at 6.58 Å and all at 8.47 Å", "energy_meV_per_magnetic_atom": -17.9}, {"order": "parallel spins", "energy_meV_per_magnetic_atom": 0}]}, "ground_state": {"method": "r²SCAN+rVV10", "program": "dft", "energy_above_hull_meV_per_atom": 310}, "notes_on_the_results": {"notes": ["By their coarse meshes of k-points, the list's energies can be several meV off.", "Its volume ends 6% smaller than in the measured structure from which it began. The calculation leaves out thermal and zero-point expansion.", "Spins are opposed in all of the Mn–Mn pairs at 5.94 Å and in all at 5.96 Å. The spins form alternating (010) layers, 4.4 to 5.2 Å apart.", "This is the lowest state found from 16 collinear starts. The list's distances and energies, per Mn, are from rougher runs with fewer k-points, on the structure relaxed from parallel spins. With the two compared states relaxed and with the full k-points, this state lies 19.3 meV per Mn below parallel spins. The list leaves out further states, from −12.6 up."]}}